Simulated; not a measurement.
{"title": "Na dissolved in Ir", "series": ["Guests in Ir, on the host's site", "Na in elemental metals, on the host's site"], "method": "Plane-wave PAW DFT in our DFT code, in a neutral periodic cell of the ideal crystal, of fixed size, at 0 K, with no zero-point energy or spin–orbit coupling. The learned potential PET-OMat-S 1.0 proposed starting structures, and gives none of the values. r²SCAN relaxed them with quicker settings: a 2×2×2 k-mesh, a smearing of 0.2 eV, coarser grids, larger cores for a host's late metals, and plane waves that fade out around 390 eV. r²SCAN's energies are single points at those structures, on a 6×6×6 mesh (interpolated from a coarser one) with that cutoff at 570 eV and a search for lower electronic and magnetic states, and are extrapolated from a smearing of 0.1 eV to none. PBEsol, RPBE and optB86b-vdW gave single points on the coarse mesh, with spin only where r²SCAN has moments and with those structures stretched to each one's own lattice, and take r²SCAN's correction for the mesh.", "definitions": "A solution energy is that of putting one guest atom in the crystal, and is positive where that costs energy. The guest comes from body-centred cubic Na. A removed host atom joins the host. A relaxation volume is by how much the defect would swell a free crystal, from the cell's pressure. The strain energy is roughly what that swelling would take off the solution energy, and hasn't been taken off. A route's highest saddle includes the making of any vacancy, and so is its activation energy in equilibrium, along its easiest direction. Routes and sites that aren't listed aren't compared, and may be lower.", "known_errors": "These solution energies haven't been checked against measurements. In metals, solutes' activation energies by vacancies were on average 6% off the measured ones, and their differences 74%. That misses our mark for the differences. In tests, a final mesh 1.6 times as dense moved 9 solution energies by 0.03 eV on average (0.9% of their size, and 0.06 eV at most). Cells of twice the size moved 15 solution energies by 0.05 eV on average (1.4% of their size, and 0.19 eV at most). VASP in our DFT code's place moved 9 solution energies by 0.01 eV on average (0.3% of their size, and 0.03 eV at most).", "host": {"name": "Ir", "structure": "face-centred cubic", "space_group": "Fm-3m (225)", "r²SCAN lattice constants, Å": [3.845, 3.845, 3.845], "r²SCAN bulk modulus, GPa": 377, "supercell": "108 sites, at least 11.53 Å from their images"}, "sites": {"on the Ir site": {"solution energy, eV": {"r²SCAN": 1.44, "PBEsol": 1.74, "RPBE": 1.63, "optB86b-vdW": 1.51}, "agreement": "r²SCAN, PBEsol, RPBE and optB86b-vdW put it from 1.44 to 1.74 eV, a spread of 21% of r²SCAN's value.", "in r²SCAN": {"guest's nearest atoms' distances, Å": {"Ir": [2.74, 2.74, 2.74, 2.74, 2.74, 2.74, 2.74, 2.74, 2.74, 2.74, 2.74, 2.74]}, "guest's Bader charge, e": 0.76, "guest's Bader volume, Å³": 5.9, "guest's moment, μB": 0.0, "relaxation volume, Å³": 1.0, "those distances in the perfect crystal, Å": {"Ir": [2.72, 2.72, 2.72, 2.72, 2.72, 2.72, 2.72, 2.72, 2.72, 2.72, 2.72, 2.72]}, "guest's distance from the site, Å": 0.0, "largest move of a host atom, Å": 0.02, "strain energy of the fixed cell, eV": 0.0, "atoms around the guest (x y z from it, Å)": "Ir 1.94 0.00 1.94; Ir 0.00 1.94 1.94; Ir 1.94 1.94 0.00; Ir 0.00 -1.94 1.94; Ir 1.94 -1.94 0.00; Ir -1.94 0.00 1.94; Ir 1.94 0.00 -1.94; Ir -1.94 1.94 0.00; Ir 0.00 1.94 -1.94; Ir -1.94 -1.94 0.00; Ir 0.00 -1.94 -1.94; Ir -1.94 0.00 -1.94"}}}, "compared": {"each route's highest saddle over the guest on its lowest site, eV": {"by vacancies": {"r²SCAN": 4.11, "PBEsol": 4.46, "RPBE": 3.72, "optB86b-vdW": 4.16}}}, "run_times": ["r²SCAN relaxation of the perfect supercell, in our DFT code (108 atoms): 62 s on 16 vCPUs (AMD EPYC).", "r²SCAN single points at the full cutoff, on the fine mesh with a search for lower electronic states, and on the coarse mesh, in our DFT code, 2 runs (108 atoms): 920 to 1,034 s each on 16 vCPUs (AMD EPYC).", "single points in PBEsol, RPBE, optB86b-vdW, in our DFT code, 2 runs (108 atoms): 226 to 289 s each on 8 vCPUs (AMD EPYC).", "relaxations of a reference crystal or molecule in each functional, in our DFT code, 4 runs (1 to 2 atoms): 8 to 22 s each on 8 vCPUs (AMD EPYC).", "a search for single sites' forms with the learned potential PET-OMat-S 1.0, which only proposes structures (108 atoms): 29 s on 4 vCPUs (AMD EPYC).", "r²SCAN relaxations of one site, in our DFT code (108 atoms): 91 s on 8 vCPUs (AMD EPYC)."]}